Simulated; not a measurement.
{"formula": "Sc2CuGa9", "space_group": "P4/mmm", "property": "relaxed structure and formation energy", "method": {"name": "r²SCAN", "program": "dft", "known_error": "On alloys and other crystals with few anions or none in our tests, it missed measured formation enthalpies by 0.05 eV per atom and volumes by 1.5% on average. Its competing phases and elements may have used any of our builds. Put on one zero, their energies agreed within 0.13 meV per atom in nine of ten, but about one magnetic run in fifty ended in another state."}, "notes": ["A learned potential took the relaxation's first steps, and DFT finished it. No distortion of lower symmetry was looked for, except any that an order of spins or orbitals brings, so the crystal may be unstable against one.", "The hull is built from a list of measured and predicted phases of these elements, in the same method. Most of those were relaxed by a learned potential and then loosely by DFT, which in a few left the potential's cell as it was.", "In our tests the cohesive energies of 22 transition metals missed by 0.4 eV per atom on average, and a compound carries its elements' errors in proportion.", "The states at the Fermi level are averaged over about 0.1 eV.", "A label such as Ga1 counts that element's sites, in the structure's order.", "The formation energy is relative to hcp Sc (ferromagnetic in r²SCAN, unlike the real metal; the moments lower that metal by about 40 meV per Sc atom), fcc Cu and α-Ga.", "Our list of phases has no other structure of this formula, so none was compared."], "values": {"formation_energy_eV_per_atom": -0.287, "energy_above_hull_meV_per_atom": 80, "cohesive_energy_eV_per_atom": 3.41, "band_gap_eV": 0.0, "states_at_fermi_level_per_eV_per_atom": 0.32, "unenhanced_sommerfeld_coefficient_mJ_per_K2_per_mol_of_atoms": 0.75, "density_g_per_cm3": 6.58, "volume_Å3_per_atom": 16.44, "magnetic_order": "none", "dimensions_of_bonding": 3, "is_polar": false, "nearest_neighbours_Å": {"Cu–Ga": 2.72, "Ga–Ga": 2.72, "Sc–Ga": 2.87}, "neighbours": {"Sc": "12 Ga (4 at 2.87, 4 at 2.90 and 4 at 2.93 Å) [cuboctahedron]", "Cu": "12 Ga (8 at 2.72 and 4 at 2.87 Å) [cuboctahedron]", "Ga1": "8 Ga at 2.72 Å and 4 Cu at 2.87 Å [cuboctahedron]", "Ga2": "8 Ga (4 at 2.82 and 4 at 2.87 Å) and 4 Sc at 2.90 Å [cuboctahedron]", "Ga3": "8 Ga (4 at 2.82 and 4 at 3.01 Å) and 4 Sc at 2.87 Å [cuboctahedron]", "Ga4": "2 Cu at 2.72 Å, 8 Ga (2 at 2.72, 4 at 2.87 and 2 at 3.01 Å) and 2 Sc at 2.93 Å [cuboctahedron]"}, "shortest_distances_of_other_pairs_Å": {"Sc–Cu": 3.93}, "lowest_mixture_of_other_formulas": [{"formula": "ScGa3", "space_group": "Pm-3m", "share_of_atoms": 0.667, "formation_energy_eV_per_atom": -0.513, "structure_is_from": "the Materials Project"}, {"formula": "CuGa2", "space_group": "Fm-3m", "share_of_atoms": 0.25, "formation_energy_eV_per_atom": -0.099, "structure_is_by_analogy": true}, {"formula": "Ga", "share_of_atoms": 0.083}], "energy_above_that_mixture_meV_per_atom": 80}, "structure": {"cell": {"a": 4.052, "c": 12.011}, "sites": [["Sc", "2g", 0, 0, 0.3272], ["Cu", "1a", 0, 0, 0], ["Ga", "1c", 0.5, 0.5, 0], ["Ga", "2e", 0, 0.5, 0.5], ["Ga", "2h", 0.5, 0.5, 0.3373], ["Ga", "4i", 0, 0.5, 0.1514]], "relaxed_in": "r²SCAN", "before_relaxation": {"source": "a calculated one from the Alexandria database", "space_group": "P4/mmm", "cell": {"a": 4.122, "c": 12.105}, "sites": [["Sc", "2g", 0, 0, 0.328], ["Cu", "1a", 0, 0, 0], ["Ga", "1c", 0.5, 0.5, 0], ["Ga", "2e", 0, 0.5, 0.5], ["Ga", "2h", 0.5, 0.5, 0.3349], ["Ga", "4i", 0, 0.5, 0.1525]]}}, "notes_on_the_results": {"notes": ["The CuGa₂ in the mixture lies 21 meV per atom below a measured form, which is in space group P4/mmm (COD 1524302).", "No lower state came from starting with parallel or opposed spins."]}, "run_times": {"relaxation_and_ground_state": ["The learned potential PET-MAD, first guess at the structure, which DFT may not use (12 atoms): 11 s on 4 vCPUs (AMD EPYC).", "r²SCAN single point, 6 runs (12 atoms): from 11 s (144 k-points, light settings) to 19 s (144 k-points, spin-polarised, light settings) on 4 vCPUs, summing to 84 s.", "r²SCAN single point, 4 runs (24 atoms, 72 k-points, spin-polarised, light settings): 7 to 21 s each on 16 vCPUs, summing to 54 s.", "r²SCAN relaxation, 2 runs (12 atoms): 6 s (243 k-points, 5 steps) and 9 s (432 k-points, 4 steps) on 16 vCPUs (AMD EPYC).", "r²SCAN single point with band energies (12 atoms, 256 k-points, bands at 115 k-points): 6 s on 16 vCPUs (AMD EPYC).", "Together these used 26 vCPU-minutes."]}}